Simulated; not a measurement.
{"formula": "Li2FeCrO4", "space_group": "P-1", "property": "band gap", "method": {"name": "HSE06, without phonons or spin–orbit coupling", "program": "dft", "known_error": "In our tests on 44 magnetic insulators of 3d metals, HSE06 missed the measured gap, mostly an edge of absorption, by 0.7 eV on average, and was usually too wide."}, "notes": ["The least direct gap is taken within one spin.", "Excitations within a partly filled d shell can absorb light far below this gap.", "Coordinates of k are in the reciprocal axes of the conventional cell.", "The remaining notes are on the crystal's structure and ground state.", "r²SCAN+U can choose the wrong magnetic order, or give one to a crystal that really has none."], "caution": "The crystal's structure or ground state is in some doubt; see the notes after the results.", "values": {"band_gap_eV": 2.89, "gap_type": "indirect", "valence_top_at": "zone-boundary point k = (0.5, 0.5, 0)", "conduction_bottom_at": "zone-boundary point k = (0.5, 0.5, 0.5)", "least_direct_gap_eV": 2.98, "least_direct_gap_at": "zone-boundary point k = (0.5, 0.5, 0)", "sizes_of_the_largest_moments_within_atomic_spheres_μB": {"Fe": 4.02, "Cr": 2.46, "O": 0.21}}, "structure": {"cell": {"a": 5.096, "b": 5.85, "c": 7.756, "alpha": 79.05, "beta": 77.45, "gamma": 73.29}, "sites": [["Li", "1a", 0, 0, 0], ["Li", "1c", 0, 0.5, 0], ["Li", "2i", 0.002, 0.6639, 0.3347], ["Li", "2i", 0.0023, 0.8318, 0.6679], ["Fe", "1f", 0.5, 0, 0.5], ["Fe", "2i", 0.4999, 0.8298, 0.1664], ["Cr", "1h", 0.5, 0.5, 0.5], ["Cr", "2i", 0.4999, 0.6689, 0.8333], ["O", "2i", 0.2692, 0.9939, 0.7498], ["O", "2i", 0.2696, 0.825, 0.4158], ["O", "2i", 0.2697, 0.1645, 0.083], ["O", "2i", 0.2735, 0.6564, 0.0783], ["O", "2i", 0.2742, 0.5003, 0.7449], ["O", "2i", 0.2738, 0.3329, 0.4121]], "relaxed_in": "r²SCAN+U (U = 2.5 eV on Fe and 1 eV on Cr)", "starting_structure": "a calculated one from the Materials Project"}, "ground_state": {"method": "r²SCAN+U", "program": "dft", "energy_above_hull_meV_per_atom": 12, "band_gap_eV": 1.79, "magnetic_order": "ferrimagnetic", "kind_of_order_is_decided_in_this_method": false}, "notes_on_the_results": {"notes": ["Both edges belong to the minority spin.", "The remaining notes are on the crystal's structure and ground state.", "The magnetic order is undecided, since the lowest states are too close to rank with confidence.", "The gap depends on the order: in r²SCAN+U and on the same k-points, another state, with opposed spins and no net moment, has a gap that is 0.09 eV wider."]}, "run_times": {"this_property": ["HSE06 single point with band energies (24 atoms, 32 k-points, bands at 4 k-points, spin-polarised): 65 s on 16 vCPUs (Intel Xeon)."]}}